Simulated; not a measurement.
{"fragment": "Mo(cyclo[CCHCHCHCH])", "formula": "MoC5H4", "face": "hexagonal MoSi₂(10-11)", "about": "Part of a network of reactions for the thermal atomic layer deposition of MoSi2 on itself. The slab was cut from the crystal at rev-vdW-DF2's lattice (a = 4.612, c = 6.600 Å), and is 6.8 Å thick, with its lowest 45% of atoms held and Si outermost. In rev-vdW-DF2 it had the lowest surface energy, by only 0.7%, of 24 endings of 6 low-index faces that aren't polar, each in its smallest cell, at chemical potentials midway between those of the film's equilibria with its two neighbouring solids. In rev-vdW-DF2's tests of this slab with Cl, CO and an adatom, a finer k-mesh than the energies' moved an energy of adsorption by up to 0.02 eV (1.5%), a wider cell (where the site was the same) by 0.02 eV (1.3%), and more held layers by 0.03 eV (2.0%), where the percentages are of those energies' mean size. The solid MoSi2 of a cycle's reactions is the usual form, against which this one's static energy is +0.028 eV an atom in rev-vdW-DF2. The film is taken to be this form of the crystal, though it may grow in another, or be amorphous.", "method": "Plane-wave PAW DFT. rev-vdW-DF2 made the structures and vibrations, from starts that learned potentials proposed, and r²SCAN+rVV10, optB88-vdW and RPBE are single points on those structures. optB88-vdW is close kin to rev-vdW-DF2, so their agreement shows little, and RPBE has no dispersion, so it binds large fragments too weakly. A star marks what is adsorbed. Each fragment is alone in its cell on a clean face, where a film that grows is crowded and rough. Energies are electronic, with no zero-point energy unless they say so. The slab is Mo18Si42, with its lowest 27 atoms held, in a cell of 1.07 nm² by 25 Å, with a dipole correction. Its k-mesh is 2×2 shifted for structures and 3×3 for energies, which are extrapolated from a Gaussian smearing of 0.2 eV. Each energy had a search for lower electronic states. rev-vdW-DF2's also tested for a magnet, and the other methods have spin only where it found one. Free molecules and solids were relaxed in rev-vdW-DF2 too, in cells and meshes of their own, and each method has one cutoff for them and the slab. Atoms count as bonded within 1.22 times the sum of their covalent radii plus 0.1 Å, and hollows of different stacking aren't told apart. Wavenumbers are with the slab held still, so by the reduced mass the stretch of a bond to one of its atoms is too low, by up to about half where that atom is much the lighter.", "search": "The learned potential PET-MAD relaxed 112 starts, which were made by docking it at random sites. It then tried 96 changes to the lowest. Another learned potential relaxed 144 more starts. DFT relaxed 2 of the proposed structures.", "known_errors": ["Against 9 binding energies of H, O and small molecules on Ru, Rh and Ir, derived from measurements, the mean absolute error was 0.33 eV (29% of the mean size) in rev-vdW-DF2, 0.49 (43%) in r²SCAN+rVV10, 0.33 (29%) in optB88-vdW and 0.29 (25%) in RPBE. In rev-vdW-DF2, all of them were too strong. RPBE's error is mostly that of NH₃ and two alkanes, which it binds too weakly or not at all. In rev-vdW-DF2, 7 differences between them of over 0.2 eV (0.61 on average) were 25% off, and 100% had the right sign. So rev-vdW-DF2 missed our pass mark (0.2 eV and 25%, with differences under 50% off and 85% right in sign). Trends between faces are barely tested. No measured case had a halogen, a precursor or a large ligand, or was on Mo or a compound.", "In all 26 whole reactions that were checked against tabulated enthalpies (of metal halides, carbonyls and RuO₄), all four methods put the way from the gaseous precursor to the film too far uphill, by a mean 1.6 to 1.9 eV a molecule (47% to 57% of the mean size). Their spread doesn't show this error, and how it's shared among the steps is unknown.", "A random 75 early fragments were searched again, about three times as hard and from another seed. In rev-vdW-DF2 that found a state over 0.1 eV lower (3% of a mean formation energy) in 6 of them, by at most 0.8 eV. The larger ones among them had had about 50 to 65 starts on PET-MAD, where later ones have 112."], "first_starts_that_became_something_else_on_PET-MAD": {"MoH(cyclo[CCCHCHCH])*": 2}, "formation_energy_eV": {"reaction": "Mo(solid) + 5 CH4(g) → Mo(cyclo[CCHCHCHCH])* + 8 H2(g)", "rev-vdW-DF2": 4.71, "r²SCAN+rVV10": 5.17, "optB88-vdW": 4.78, "RPBE": 5.92, "range": "1.21 eV, 24% of their mean size (0.46 eV without RPBE)", "signs": "agree"}, "in_rev-vdW-DF2": {"bonded": "Mo to 1 Mo and 4 Si; C to 1 Si", "bonds_to_the_slab_Å": {"Mo1–Si(s)": [2.46, 2.5, 2.57, 2.65], "Mo1–Mo(s)": [2.86], "C2–Si(s)": [1.87]}, "own_bonds_Å": {"Mo1–C2": 2.23, "Mo1–C3": 2.31, "C2–C3": 1.45, "Mo1–C5": 2.37, "C3–C5": 1.42, "Mo1–C7": 2.35, "C5–C7": 1.43, "Mo1–C9": 2.26, "C2–C9": 1.46, "C7–C9": 1.43}, "bader_charge_e": -0.43, "bader_charges_e": {"Mo1": 0.59, "C2": -0.79, "C3": -0.13, "C5": -0.13, "C7": -0.12, "C9": -0.13}, "work_function_eV": {"clean": 5.07, "with_it": 4.26}, "d_band_centre_of_the_bonded_atoms_when_clean_eV": -0.28, "largest_move_of_a_slab_atom_Å": 0.36, "poses_and_their_eV_above_it_on_the_structures_mesh": [["Mo to 1 Mo and 4 Si; C to 1 Si", 0.0], ["Mo to 2 Mo and 3 Si; C to 1 Si", 0.18]], "structure_Å": "Mo1 0.00 0.00 0.91; C2 -0.59 -1.98 1.74; C3 -1.45 -1.01 2.40; H4 -2.54 -0.95 2.29; C5 -0.64 -0.16 3.19; H6 -1.00 0.70 3.76; C7 0.72 -0.58 3.08; H8 1.57 -0.13 3.58; C9 0.76 -1.70 2.20; H10 1.65 -2.25 1.91; Mo(s) 0.20 1.20 -1.68; Si(s) 1.17 -1.17 -0.97; Si(s) -2.01 0.02 -0.49; Si(s) 2.20 1.02 0.06; Si(s) -0.95 -2.26 -0.08"}, "run_times": ["a search for a fragment's poses with the learned potential PET-MAD (70 atoms): 832 s on 16 vCPUs (Intel Xeon).", "relaxations with a learned potential, and not DFT (70 atoms): 38 s on one shared H100.", "rev-vdW-DF2 relaxation of a slab, 3 runs (60 to 70 atoms): 35 to 100 s each on 16 vCPUs (AMD EPYC, Intel Xeon).", "rev-vdW-DF2 single point on a slab, with a search for lower electronic states, 3 runs (60 to 70 atoms): 21 to 209 s each on 16 vCPUs (AMD EPYC, Intel Xeon).", "r²SCAN+rVV10 single point on a slab, with a search for lower electronic states, 2 runs (60 to 70 atoms): 94 to 202 s each on 16 vCPUs (Intel Xeon).", "optB88-vdW single point on a slab, with a search for lower electronic states, 2 runs (60 to 70 atoms): 38 to 49 s each on 16 vCPUs (Intel Xeon).", "RPBE single point on a slab, with a search for lower electronic states, 2 runs (60 to 70 atoms): 22 to 33 s each on 16 vCPUs (AMD EPYC, Intel Xeon).", "rev-vdW-DF2 force constants of an adsorbate by finite differences in the DFT code, 2 runs (70 atoms): 716 to 957 s each on 16 vCPUs (AMD EPYC, Intel Xeon)."]}